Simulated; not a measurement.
{"what": "Modifying a surface, as before an etch: added F, on bare Ru(0001)", "coverage": "12 F atoms in the cell, which is 15.9 per nm², or 1 for each (1×1) cell of the unreconstructed face", "series": "The coverage changes, through 1, 3, 4, 6, 9, 12 and 18 in the cell.", "method": "Plane-wave PAW DFT in our DFT code, with a smooth cutoff centred on 570 eV, a shifted 4×4 mesh, a dipole correction, and Gaussian smearing of 0.2 eV, extrapolated to zero. Slabs and gases were relaxed in r²SCAN+rVV10. RPBE and rev-vdW-DF2 are single points on the r²SCAN+rVV10 structures and lattice, and of those only rev-vdW-DF2 has dispersion. The cell keeps the untreated lattice, so a modified layer can be strained. Energies have no zero-point, thermal or spin–orbit terms, and none is a barrier. Each slab's energy had a search for lower electronic states, spin-polarised ones included. Each gas is the lowest of a few shapes, in each functional's own lowest spin, which needn't be the measured ground state.", "starting_surface": "Ru₆₀, over 75.6 Å². The slab was cut from the bulk crystal, with 5 atomic layers. The lowest 2 are held at the bulk's places.", "search": "Basin hopping with short anneals, on the learned potentials PET-MAD-XS and PET-MAD-S (1.6), which have no spin, tried 26,210 structures, with the added atoms on the surface, in its bonds and beneath it. The lowest structures at a neighbouring coverage (after a further search) and with other added elements were also tried here, first on a learned potential. The surface's own atoms could move, but none was added or lost. A structure didn't count if a molecule had come off, if two like added atoms had bonded, if one lay among the held atoms, or if it stood over 6 Å above the starting top. DFT calculated 16 of them and relaxed 3, with PET-MAD-S choosing the optimiser's steps. DFT ranked them without spin, apart from the few that had a search for lower states, and then tried 11 of the others again with spin. The lowest in this cell needn't be the real surface's form, nor one that it can reach.", "known_errors": "This kind's check against measurements passed for structures, and missed for energies and levels. In r²SCAN+rVV10, 25 bond lengths of adatoms on metals, Si and Ge were off by a mean 1.3% (0.03 Å), and the commonest site was right in all 30 layers, though for I on Ni(100) the lowest structure was a rebuilt one, and not the measured overlayer. It overbound H, O, Cl and I on metals by a mean 12% of the bond to the free atom (0.41 eV in 14 cases, against a mark of 8%), and by 28% in the four with a halogen. On those 14, rev-vdW-DF2 erred by 12% and RPBE by 5%. They take the lowest calculated coverage, which can be below the measured one. In r²SCAN+rVV10, eight changes of a work function, ionisation energy or electron affinity were off by a mean 38% (0.51 eV, against a mark of 25%), and 11 of 12 measured signs were right. The largest error was 87% (2.6 eV), for O on diamond, where the search found a rebuilt layer that the real surface needn't have. Against nine measured enthalpies of reactions among main-group gases, the bare electronic energies were off by a mean 2% (0.16 eV) in r²SCAN+rVV10, 8% in RPBE, 5% in rev-vdW-DF2 and 2% in HSE06. Against four of tungsten's fluorides, which also lack spin–orbit coupling, r²SCAN+rVV10 overbound by a mean 7% (0.9 eV). Removal energies haven't been checked against measurements, and aren't etch rates. They can jump by several eV between coverages, with how well the hole heals. Of about 1,600 whose remaining atoms another calculation also reached, a fifth were over 10% lower with the rest in its lowest known form. RPBE's removal energies can be far below the others'. In one test each on Si, TiN and HfO₂, relaxing the slabs in RPBE at its own volume raised them by 1, 5 and 19% (up to 0.65 eV), which closed under a fifth of that difference. A second search, twice as hard and from another seed, ended over 0.05 eV a cell above or below the first in 3 of 78 plain overlayers, and in 33 of 76 rebuilt layers. Those 33 differed by a median 3% of the mean reaction energy (0.04 eV), and four by over 10%. On the same structures and one k-point, VASP differed from our DFT code by a mean 0.7% in both 173 reaction energies (0.01 eV) and 100 removal energies (0.03 eV). We relaxed two coverages of N on this face again in r²SCAN+rVV10, on a slab with two more free layers. That raised their mean energies from N₂ by 7 and 18% (0.10 and 0.03 eV), and moved their changes of the work function by under 10%.", "lowest_structure_in_r²SCAN+rVV10": "The added atoms lie on the surface, and break none of its back bonds.", "reaction_energies_eV (negative is downhill)": [{"reaction": "1/2 F₂(g) → F(surface)", "mean_from_the_starting_surface": {"r²SCAN+rVV10": -2.93, "RPBE": -2.21, "rev-vdW-DF2": -2.66}, "methods_on_its_sign": "they agree", "mean_from_9_to_12_in_the_cell": {"r²SCAN+rVV10": -2.23, "RPBE": -1.24, "rev-vdW-DF2": -1.9}}, {"reaction": "F(g) → F(surface)", "mean_from_the_starting_surface": {"r²SCAN+rVV10": -3.79, "RPBE": -3.19, "rev-vdW-DF2": -3.84}, "methods_on_its_sign": "they agree"}, {"reaction": "HF(g) → F(surface) + 1/2 H₂(g)", "mean_from_the_starting_surface": {"r²SCAN+rVV10": -0.12, "RPBE": 0.49, "rev-vdW-DF2": 0.05}, "methods_on_its_sign": "they disagree"}], "taking_off_an_atom": {"about": "The energy to take one atom of the surface into the gas, alone or with ligands from within 5 Å. PET-MAD-S ranked up to 12 unlike atoms that have enough within that reach, mostly with only their own and the nearest others, and DFT relaxed what the easiest of those left behind. That had no further search, so each value is an upper bound on its reaction's energy in this cell. A lone atom was taken from a modified site. Bonds and moves are net changes, since a like atom can drop into the hole. Only these products were tried.", "from_this_surface": [{"leaves_as": "Ru(g)", "its_unpaired_electrons_in_r²SCAN+rVV10": 4, "energy_eV": {"r²SCAN+rVV10": 6.48, "RPBE": 5.68, "rev-vdW-DF2": 7.09}, "methods_on_the_sign": "they agree", "bonds_cut": {"Ru–Ru": 9, "Ru–F": 3}, "atoms_tried": 1, "largest_move_of_the_rest_Å": 0.46}, {"leaves_as": "RuF₄(g)", "its_unpaired_electrons_in_r²SCAN+rVV10": 4, "energy_eV": {"r²SCAN+rVV10": 2.77, "RPBE": -0.71, "rev-vdW-DF2": 2.34}, "methods_on_the_sign": "they disagree, though the two with dispersion agree", "bonds_cut": {"Ru–Ru": 9, "Ru–F": 13}, "net_bonds_gained_by_the_rest": {"Ru–F": -5}, "its_ligands": "It had 3 of its 4 ligands, but by the net change it left 2 of those behind, and took 3 from other atoms.", "atoms_tried": 1, "largest_move_of_the_rest_Å": 1.56, "with_the_rest_in_its_lowest_known_form": {"about": "Another calculation reached a lower structure of the remaining atoms, by taking RuF off the surface with added F (9 in the cell). Getting there from this one may take several hops, which weren't calculated.", "energy_eV": {"r²SCAN+rVV10": 2.66, "RPBE": -0.66, "rev-vdW-DF2": 2.34}}}, {"leaves_as": "RuF₅(g)", "its_unpaired_electrons_in_r²SCAN+rVV10": 3, "energy_eV": {"r²SCAN+rVV10": 4.14, "RPBE": 0.45, "rev-vdW-DF2": 3.48}, "methods_on_the_sign": "they agree", "bonds_cut": {"Ru–Ru": 9, "Ru–F": 12}, "net_bonds_gained_by_the_rest": {"Ru–F": -1}, "its_ligands": "It had 3 of its 5 ligands, and took 2 from other atoms.", "atoms_tried": 1, "largest_move_of_the_rest_Å": 1.57}], "from_the_starting_surface": [{"leaves_as": "Ru(g)", "its_unpaired_electrons_in_r²SCAN+rVV10": 4, "energy_eV": {"r²SCAN+rVV10": 8.33, "RPBE": 7.4, "rev-vdW-DF2": 8.71}, "methods_on_the_sign": "they agree", "bonds_cut": {"Ru–Ru": 9}, "atoms_tried": 1, "largest_move_of_the_rest_Å": 0.05}]}, "the_modified_layer": {"about": "All in r²SCAN+rVV10, as means over each group. For the surface's own atoms, two numbers are the values before and after the modification. Bonds are judged by distance. A back bond joins two of the starting surface's atoms, other than H and terminal groups, and counts as broken once it's 25% longer or another atom has gone into it. ICOHP (more negative for a stronger covalent bond, and not a bond energy) and the bond order ICOBI come from our DFT code's own, still provisional projection, and compare only between bonds of the same elements. Bader's charges are left out where their basins are in doubt. Löwdin's depend on the projection, and show only trends.", "added_atoms": [{"atoms": "12 F, bonded to 3 Ru, in an fcc hollow", "height_over_those_Å": 1.54, "Bader_charge_e": -0.6, "Löwdin_charge_e": -0.48, "F–Ru": {"length_Å": 2.189, "ICOHP_eV": -1.52, "ICOBI": 0.16}}], "lowest_and_highest_added_atom_over_the_starting_top_Å": [1.55, 1.55], "mean_distance_to_the_nearest_like_added_atom_Å": {"F": 2.7}, "the_surface's_atoms": [{"atoms": "12 Ru, bonded to 3 F of the added atoms", "rise_Å": 0.01, "Bader_charge_e": [-0.06, 0.57], "change_of_Löwdin_charge_e": 0.49, "back_bonds_an_atom": {"before": 9.0, "kept": 9.0}, "kept_back_bonds": {"to": "Ru", "length_Å": [2.656, 2.654], "ICOHP_eV": [-1.57, -1.4], "ICOBI": [0.358, 0.325]}}], "broken_back_bonds_in_the_cell": 0}, "levels_eV": {"work_function_before_and_after": {"r²SCAN+rVV10": [5.08, 7.56], "RPBE": [4.8, 7.09], "rev-vdW-DF2": [5.23, 7.49]}, "its_change": {"r²SCAN+rVV10": 2.48, "RPBE": 2.29, "rev-vdW-DF2": 2.26}}, "other_structures": {"others_that_r²SCAN+rVV10_relaxed_to_within_0.01_to_0.2_eV_a_cell": 1, "some_with_other_sites_or_bonds (which needn't be the next lowest)": [{"r²SCAN+rVV10_energy_above_this_one_eV_a_cell": 0.15, "added_atoms": "12 F bonded to 2 Ru. Broken bonds of the surface's own: 0."}, {"r²SCAN+rVV10_energy_above_this_one_eV_a_cell": 0.45, "added_atoms": "8 F bonded to 2 Ru; 2 F bonded to 1 Ru; 2 F bonded to 3 Ru. Broken bonds of the surface's own: 8. New ones: 2."}]}, "structure": {"about": "Relaxed in r²SCAN+rVV10, in Cartesian Å, and without its 36 deepest atoms.", "cell": [[9.343, 0.0, 0.0], [-4.671, 8.091, 0.0], [0.0, 0.0, 28.0]], "added": ["F 7.00 4.05 12.00", "F -2.34 6.75 12.00", "F 2.33 1.35 12.00", "F 2.33 6.75 12.00", "F 2.33 4.05 12.00", "F 7.00 1.35 12.00", "F 0.00 2.70 12.00", "F 0.00 5.40 12.00", "F 9.34 0.00 12.00", "F 4.67 2.70 12.00", "F 4.67 5.40 12.00", "F 4.67 0.00 12.00"], "others": ["Ru -1.56 5.40 10.46", "Ru 7.79 0.00 10.46", "Ru 0.78 1.35 10.46", "Ru 3.11 2.70 10.46", "Ru 3.11 5.40 10.46", "Ru 5.45 1.35 10.46", "Ru 3.11 0.00 10.46", "Ru -1.56 2.70 10.46", "Ru 0.78 4.05 10.46", "Ru 5.45 4.05 10.46", "Ru -3.89 6.75 10.46", "Ru 0.78 6.75 10.46", "Ru -0.78 1.35 8.42", "Ru -0.78 4.05 8.42", "Ru 3.89 6.74 8.42", "Ru -0.78 6.74 8.42", "Ru 3.89 1.35 8.42", "Ru 3.89 4.05 8.42", "Ru 6.23 0.00 8.42", "Ru -3.11 5.40 8.42", "Ru 1.56 0.00 8.42", "Ru 1.56 2.70 8.42", "Ru 6.23 2.70 8.42", "Ru 1.56 5.40 8.42"]}, "run_times": ["r²SCAN+rVV10 relaxation of the starting surface in our DFT code, with other functionals' single points (60 atoms): 1,466 s on 16 vCPUs (AMD EPYC).", "r²SCAN+rVV10 relaxations of a gas in our DFT code, with other functionals' single points, 7 runs (1 to 6 atoms): 29 to 1,851 s each on 8 vCPUs (AMD EPYC).", "relaxations with the treatment undone, on the learned potential PET-MAD-S (1.6): 15 s on 32 vCPUs (Intel Xeon).", "r²SCAN+rVV10 relaxations of the surfaces that products leave behind, in our DFT code, with other functionals' single points, 2 runs (59 to 71 atoms): 719 to 2,631 s each on 32 vCPUs (AMD EPYC).", "basin hopping on the learned potentials PET-MAD-XS and PET-MAD-S (1.6), 3 runs (72 atoms): 1,399 to 2,346 s each on 16 vCPUs (AMD EPYC, Intel Xeon).", "r²SCAN+rVV10 relaxations of a coverage's candidates in our DFT code, with other functionals' single points, 2 runs (72 atoms): 5,290 to 7,846 s each on 32 vCPUs (Intel Xeon).", "relaxations with a learned potential, and not DFT, 2 runs (72 atoms): 1 to 2 s each on one shared H100."]}